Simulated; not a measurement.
{"formula": "InSnF7", "space_group": "P2_1/c", "property": "electric field gradients and quadrupole couplings", "method": {"name": "r²SCAN", "program": "dft", "known_error": "In our tests on 74 crystals, 83 quadrupole couplings of various elements lay typically 10% from the measured ones, and within 25% four times in five, though small ones can be far off."}, "notes": ["The gradients are for atoms at rest. Vzz is the tensor's principal value of largest size. A coupling is the size of eQVzz/h, for the isotope's tabulated quadrupole moment Q (Stone, IAEA, INDC(NDS)-0833, 2021). A site's number counts its element's sites in the structure's order.", "Spin–orbit coupling is left out, which can move the gradients at and beside In and Sn. In our tests it moved some heavy elements' by next to nothing, and Bi's in Bi₂Se₃ by over half.", "The remaining notes are on the crystal's structure and ground state.", "The gap of a halide in r²SCAN is typically 25 to 35% too narrow, by our tests."], "structure": {"cell": {"a": 8.558, "b": 5.397, "c": 11.665, "beta": 117}, "sites": [["In", "4e", 0.1848, 0.2394, 0.2654], ["Sn", "4e", 0.2699, 0.738, 0.043], ["F", "4e", 0.0136, 0.7449, 0.9478], ["F", "4e", 0.0337, 0.5909, 0.7325], ["F", "4e", 0.26, 0.5368, 0.182], ["F", "4e", 0.2632, 0.0775, 0.4539], ["F", "4e", 0.2796, 0.0262, 0.1497], ["F", "4e", 0.2933, 0.5543, 0.4141], ["F", "4e", 0.4737, 0.2086, 0.3647]], "relaxed_in": "r²SCAN", "starting_structure": "a guess, made by putting other elements into another crystal's structure, and relaxing or resizing it with learned potentials"}, "values": {"sites": {"In": {"Vzz_1e21_V_per_m2": -3.85, "asymmetry": 0.74, "Vzz_axis": "at 46° to its shortest bond (to F)", "isotope": "115In", "quadrupole_coupling_size_MHz": 71.9, "highest_NQR_line_MHz": 11.4}, "Sn": {"Vzz_1e21_V_per_m2": -2.32, "asymmetry": 0.56}, "F1": {"Vzz_1e21_V_per_m2": 13.3, "asymmetry": 0.29}, "F2": {"Vzz_1e21_V_per_m2": 13.4, "asymmetry": 0.25}, "F3": {"Vzz_1e21_V_per_m2": 15.7, "asymmetry": 0.03}, "F4": {"Vzz_1e21_V_per_m2": 14.1, "asymmetry": 0.22}, "F5": {"Vzz_1e21_V_per_m2": 15.3, "asymmetry": 0.16}, "F6": {"Vzz_1e21_V_per_m2": 14.8, "asymmetry": 0.15}, "F7": {"Vzz_1e21_V_per_m2": 16.5, "asymmetry": 0.08}}}, "ground_state": {"method": "r²SCAN", "program": "dft", "energy_above_hull_meV_per_atom": 0, "magnetic_order": "none"}, "notes_on_the_results": {"notes": ["By Löwdin's projections, In's p orbital along the axis of Vzz holds 0.33 electrons, and the two across it 0.32 each on average. These counts move charge from anions to cations, so they compare only between sites with like neighbours, and to about 0.03 electron. In our tests an imbalance of under 0.2 electron followed the gradient poorly."]}, "run_times": {"this_property": ["r²SCAN single point with electric field gradients (36 atoms, 96 k-points): 16 s on 16 vCPUs (AMD EPYC).", "r²SCAN single point (36 atoms, 96 k-points): 27 s on 16 vCPUs (AMD EPYC).", "Together these used 11 vCPU-minutes."]}}